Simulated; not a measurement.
{"formula": "Ca3Fe3N5", "space_group": "P-1", "property": "core-level binding energy in X-ray photoemission", "of": {"line": "Ca 2p3/2"}, "method": {"name": "HSE06 without the valence electrons' spin–orbit coupling, with a core electron taken out of one atom in a supercell of 88 atoms, and the valence electrons relaxed (ΔSCF)", "program": "dft", "known_error": "In our tests without moments, this calculation in HSE06 missed 25 measured lines of B to Ti by 0.45 eV on average, mostly on the low side."}, "notes": ["The spins were started in the crystal's antiferromagnetic order.", "Counted from the valence band's top, an energy tells as much of that top as of the atom's charge, and a spectrum that is counted from the Fermi level would lie higher.", "The sites of Ca are numbered as the structure lists them, and a value without a site is the mean over its atoms.", "The energies are the calculation's own, with no measured line to set their scale. In the supercell, the DFT code's search for a lower state of the electrons was off. Satellites, vibrations and surfaces are left out.", "The remaining notes are on the crystal's structure and ground state.", "r²SCAN can choose the wrong magnetic order, or give one to a crystal that really has none."], "caution": "The crystal's structure or ground state is in some doubt; see the notes after the results.", "values": {"binding_energy_from_the_valence_band_top_eV": 344.02, "binding_energy_from_the_valence_band_top_by_site_eV": {"Ca1": 344.07, "Ca2": 343.93, "Ca3": 344.06}, "counted_from": "the valence band's top"}, "structure": {"cell": {"a": 5.647, "b": 6.917, "c": 8.356, "alpha": 107.87, "beta": 106.69, "gamma": 94.9}, "sites": [["Ca", "2i", 0.1556, 0.1637, 0.1985], ["Ca", "2i", 0.1719, 0.372, 0.8873], ["Ca", "2i", 0.3051, 0.9173, 0.6029], ["Fe", "2i", 0.1972, 0.4478, 0.5696], ["Fe", "2i", 0.3874, 0.6289, 0.291], ["Fe", "2i", 0.4073, 0.825, 0.975], ["N", "2i", 0.1099, 0.5681, 0.3793], ["N", "2i", 0.245, 0.7331, 0.1099], ["N", "2i", 0.2525, 0.027, 0.8899], ["N", "2i", 0.327, 0.1994, 0.5066], ["N", "2i", 0.4747, 0.6038, 0.7936]], "relaxed_in": "r²SCAN", "starting_structure": "a calculated one from the Materials Project"}, "ground_state": {"method": "r²SCAN", "program": "dft", "energy_above_hull_meV_per_atom": 0, "magnetic_order": "antiferromagnetic"}, "notes_on_the_results": {"notes": ["The same calculation in plain r²SCAN gives a mean of 347.13 eV. Part of that difference is the core's own, and alike in all of the element's crystals.", "The hole leaves the supercell charged. The DFT code adds 0.19 eV for its periodic images, with the electrons' permittivity of 8.9 to 10.8 that it gives in PBEsol+U.", "The remaining notes are on the crystal's structure and ground state.", "Without a U, the gap in r²SCAN of a compound with moments on an open d shell can be several times too narrow."]}, "run_times": {"this_property": ["HSE06 single point (44 atoms, 16 k-points, spin-polarised): 2.8 min on 16 vCPUs (AMD EPYC).", "PBEsol+U DFPT permittivity and Born charges with their ground state (44 atoms, 64 k-points, further k-points of its own for the field's response, spin-polarised): 5.5 min on 16 vCPUs (Intel Xeon).", "pydefect, image-charge correction: 2 s on 4 vCPUs (AMD EPYC).", "HSE06 ΔSCF core-level binding energy from a ground state and a core-hole run, 3 runs (88 atoms, 8 k-points, spin-polarised): 1.7 to 3.6 h each on 32 vCPUs, summing to 7.7 h.", "r²SCAN single point (44 atoms, 16 k-points, spin-polarised): 14 s on 16 vCPUs (Intel Xeon).", "r²SCAN ΔSCF core-level binding energy from a ground state and a core-hole run, 3 runs (88 atoms, 8 k-points, spin-polarised): 6.4 to 11 min each on 16 vCPUs, summing to 25 min.", "Together these used 256 vCPU-hours."]}}